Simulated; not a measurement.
{"material": "amorphous Al oxynitride with 39% N", "nominal_atomic_percent": {"Al": 44.34, "N": 21.71, "O": 33.95}, "how_its_cells_were_made": "The learned potential PET-MAD-S 1.6 cooled 6 melts of about 97 atoms (starting temperature 3400 to 3900 K) at 75 to 86 K/ps, with its pressure corrected to DFT's, to 45% of their starting temperature, and then to 300 K in a few ps. VASP, in r²SCAN+rVV10 without spin, then relaxed each glass's atoms and volume at 0 K. Springs kept the hot anions from pairing. So fast a quench leaves more disorder than a real glass has, and the composition may really crystallise or unmix.", "cell": "Number 2 of 6. One cell's values scatter about the glass's.", "atoms_in_the_cell": {"Al": 43, "N": 21, "O": 33}, "structure": {"method": "A learned potential's quench, last relaxed in r²SCAN+rVV10 by our DFT code.", "cubic_cell_side_angstrom": 10.298, "positions_angstrom": {"Al": [[4.1, 0.84, 5.57], [3.09, 8.96, 4.65], [5.51, 4.73, 7.19], [10.15, 7.93, 8.55], [10.04, 7.1, 5.71], [1.13, 5.21, 7.53], [5.49, 9.77, 2.95], [8.62, 5.52, 8.16], [7.93, 4.7, 0.7], [6.06, 7.55, 1.3], [8.44, 4.6, 5.69], [8.56, 9.13, 6.2], [8.82, 9.04, 0.86], [5.02, 4.48, 1.39], [3.31, 3.95, 9.23], [5.64, 10.18, 0.1], [1.33, 10.03, 6.67], [2.24, 3.61, 1.87], [3.45, 6.52, 2.76], [3.32, 9.81, 8.29], [0.88, 7.9, 2.84], [5.9, 2.71, 9.45], [1.37, 0.62, 2.65], [1.5, 5.18, 4.44], [4.25, 7.06, 8.96], [7.05, 1.43, 4.91], [0.73, 0.36, 9.87], [1.04, 2.11, 7.6], [8.06, 9.95, 3.36], [2.99, 8.91, 0.82], [7.34, 3.93, 3.46], [7.12, 8.16, 8.87], [3.87, 6.28, 5.8], [0.39, 3.67, 10.09], [9.97, 2.95, 2.75], [1.85, 2.42, 4.57], [9.63, 1.82, 5.28], [8.76, 2.57, 8.61], [7.46, 1.65, 1.75], [4.29, 3.86, 4.21], [8.02, 7.08, 3.28], [1.94, 6.46, 0.01], [6.3, 0.52, 7.66]], "N": [[1.57, 3.67, 8.51], [7.98, 2.99, 4.93], [6.62, 0.94, 3.22], [2.94, 4.75, 3.26], [0.5, 3.69, 4.25], [3.15, 9.69, 6.36], [1.7, 0.52, 8.36], [2.19, 7.41, 1.65], [4.77, 3.5, 8.28], [8.54, 7.17, 8.76], [4.74, 9.2, 1.36], [1.11, 1.36, 5.83], [6.87, 8.48, 2.9], [8.47, 0.26, 5.13], [3.65, 7.31, 4.37], [4.96, 0.15, 8.76], [9.8, 5.5, 6.63], [0.04, 8.64, 6.8], [8.3, 3.34, 2.0], [8.96, 4.24, 9.49], [2.99, 8.33, 9.37]], "O": [[9.49, 8.11, 2.31], [0.74, 2.75, 1.33], [7.28, 4.87, 7.11], [8.66, 0.27, 1.71], [6.21, 1.54, 0.51], [8.55, 7.76, 5.02], [1.73, 10.28, 1.03], [7.58, 6.27, 1.55], [10.07, 9.15, 9.89], [0.95, 6.52, 8.78], [4.94, 4.85, 5.49], [7.17, 1.91, 8.41], [4.88, 6.22, 1.76], [7.24, 9.2, 0.03], [9.97, 1.77, 9.61], [1.59, 9.37, 3.63], [7.28, 9.32, 7.46], [1.29, 4.95, 0.74], [9.59, 2.49, 7.09], [6.29, 4.16, 0.22], [2.45, 1.98, 2.94], [5.6, 3.83, 2.99], [5.77, 1.08, 6.08], [4.21, 10.2, 4.07], [7.93, 5.47, 4.13], [4.72, 6.46, 7.35], [0.65, 6.74, 4.2], [3.59, 2.51, 5.15], [5.81, 7.29, 9.71], [3.65, 3.51, 0.73], [3.4, 5.68, 9.61], [2.24, 5.5, 6.12], [10.2, 1.31, 3.41]]}}, "density": {"method": "The volume that VASP's r²SCAN+rVV10 gave after the learned potential's quench.", "known_error": "It was 4% from the measured density (root mean square) in 45 oxide glasses and dense films.", "g_per_cm3": 3.01}, "thermal_conductivity": {"method": "Calculated by the harmonic theory of Allen and Feldman, in r²SCAN+rVV10 without spin, by our plane-wave PAW DFT code. That relaxed the cell's atoms again at its volume, to 0.003 eV/Å, and found its force constants by perturbation theory, at 500 eV and Γ. They were interpolated to 4×4×4 wavevectors, with the long-ranged forces of the Born charges. A mode's diffusivity sums its couplings to the others by the heat flux, and we gave that sum's delta function a Gaussian's standard deviation of 1.7 meV, which is four spacings of the lower half of the modes. The modes have Bose–Einstein statistics, and the structure is frozen at every temperature. Anharmonicity, the long free paths of sound waves, any electrons' heat and a film's interfaces are left out.", "known_error": "It usually reads low, and it failed its check on films. For about 55 bulk oxide glasses at room temperature, it gave a median 0.8 of the measured value, and 0.65 to 1.1 for eight in ten. About a quarter of those were measured as diffusivities, which we multiplied by our own heat capacities. For 19 oxide and nitride films the median was 0.8 too, but that range was 0.5 to 1.6, and it predicted the changes between one laboratory's films no better than assuming none. In–Zn and In–Ga–Zn oxides read 0.45 to 0.75, and no oxide of Hf or Zr could be checked. Other temperatures are nearly unchecked, and the cold values can be much lower still, as Si₃N₄'s was at 100 K.", "cautions": ["Some of these results are doubtful; see the notes after them."], "at_300_k_w_per_m_k": 1.56, "along_x_y_and_z_at_300_k_w_per_m_k": [1.52, 1.52, 1.63], "by_temperature_w_per_m_k": {"100 K": 0.588, "150 K": 0.943, "200 K": 1.21, "250 K": 1.41, "300 K": 1.56, "400 K": 1.74, "500 K": 1.85, "600 K": 1.92}, "notes_on_the_results": {"cautions": ["In this cell, halving or doubling the Gaussian changes the value at 100 K by 13%."]}}, "dielectric_response": {"method": "Perturbation theory in r²SCAN+rVV10 by our DFT code, on a shifted 2×2×2 mesh, with the ions' part from the harmonic modes at Γ. One soft mode can dominate that part in a cell.", "known_error": "These weren't themselves checked against measurements. In 356 oxide cells both constants were a median 2% above those of a method in VASP, whose static constant erred by about 25% against measured oxides. That one was 1.6 to 1.8 times too high for five of nine films with much La or Zr, and only 0.4 to 0.6 of the four highest measured constants, those of Nb₂O₅, SrTa₂O₆, LaLuO₃ and a bismuth borate.", "electronic_dielectric_constant": 3.32, "static_dielectric_constant": 8.53, "mean_born_charges_e": {"Al": 2.64, "N": -2.28, "O": -1.99}}, "run_times": ["r²SCAN+rVV10 relaxation, perturbation theory with a field and Allen–Feldman sums in our DFT code (97 atoms): 336 s on 16 vCPUs (AMD EPYC)."]}